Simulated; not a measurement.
{"formula": "TlBa2PuO6", "space_group": "C2/m", "property": "altermagnetism and spin splitting", "method": {"name": "r²SCAN+U (U = 1 eV on Pu)", "program": "dft", "known_error": "Its classing of a given order agreed with a second analysis for all 137 antiferromagnets in our tests, so it is as sure as the calculated order and structure."}, "notes": ["The values leave out spin–orbit coupling.", "The remaining notes are on the crystal's structure and ground state.", "The moments on plutonium are the spins alone, without the orbital moment, which opposes the spin and is usually as large or larger. The real moments on plutonium, and their order, may be quite different, or they may vanish.", "With spin–orbit coupling a gap in r²SCAN+U is usually too narrow, so it needn't be nearer the real one than the gap without.", "r²SCAN+U can choose the wrong magnetic order, or give one to a crystal that really has none."], "values": {"is_altermagnet": false, "largest_spin_moment_within_a_sphere_μB": 1.32}, "structure": {"cell": {"a": 10.807, "b": 6.185, "c": 6.457, "beta": 123.22}, "sites": [["Tl", "2a", 0, 0, 0], ["Ba", "4i", 0.2468, 0, 0.7322], ["Pu", "2d", 0, 0.5, 0.5], ["O", "4i", 0.2982, 0, 0.1867], ["O", "8j", 0.0685, 0.2736, 0.3608]], "relaxed_in": "r²SCAN+U (U = 1 eV on Pu)", "starting_structure": "a calculated one from the Alexandria database"}, "ground_state": {"method": "r²SCAN+U", "program": "dft", "energy_above_hull_meV_per_atom": 60, "magnetic_order": "antiferromagnetic"}, "notes_on_the_results": {"notes": ["In the calculated order, spins are parallel out to 6.23 Å, and opposed in all of the Pu–Pu pairs at 6.46 Å and in all at 6.50 Å. The real crystal's pattern can be another.", "It isn't an altermagnet, since a translation takes one spin's atoms to the other's, which makes the two spins' bands the same at every k-point. None of the orders that were searched is one."]}}